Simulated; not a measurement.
{"formula": "V4IrGaC2", "space_group": "P-6m2", "property": "Mössbauer parameters", "of": {"nucleus": "193Ir"}, "method": {"name": "r²SCAN", "program": "dft", "known_error": "These runs use's own PAW data, which differ from the ground state's."}, "notes": ["Spin–orbit coupling is left out, which can move the gradients at and beside Ir. In our tests it moved some heavy elements' by next to nothing, and Bi's in Bi₂Se₃ by over half."], "structure": {"cell": {"a": 2.871, "c": 12.934}, "sites": [["V", "2g", 0, 0, 0.3361], ["V", "2h", "1/3", "2/3", 0.1628], ["Ir", "1a", 0, 0, 0], ["Ga", "1d", "1/3", "2/3", 0.5], ["C", "2i", "2/3", "1/3", 0.2499]], "relaxed_in": "r²SCAN", "starting_structure": "a calculated one, made by putting other elements into a structure from the Materials Project or the Crystallography Open Database and relaxing it with the learned potential PET-OMat"}, "values": {"sites": {"Ir": {"isomer_shift_mm_per_s": 0.56, "quadrupole_splitting_mm_per_s": -2.76, "Vzz_1e21_V_per_m2": -17.9, "asymmetry": 0, "Vzz_axis": "along c"}}}, "ground_state": {"method": "r²SCAN", "program": "dft", "energy_above_hull_meV_per_atom": 1, "magnetic_order": "none"}, "notes_on_the_results": {"notes": ["The parameters are for atoms at rest. Velocities are for the γ ray of 73 keV. The splitting has the sign of eQVzz, for the ground level's tabulated quadrupole moment Q of +751 mb (Stone, IAEA, INDC(NDS)-0833, 2021).", "By Löwdin's projections in the DFT code, Ir's d orbitals hold 7.88 electrons, and dxy + dx²−y² − (dxz + dyz)/2 − dz² is −0.08, with z along the axis of Vzz. These counts move charge from anions to cations, so they compare only between sites with like neighbours, and to about 0.03 electron. A positive imbalance makes Vzz more positive, but uneven p orbitals, which aren't counted, often outweigh it.", "The isomer shift is against Ir metal, from the density at the nucleus by a straight line that is fitted to the measured shifts of 7 sites. So few sites make the known error itself unsure, and five of them are complex ions, which we calculated in salts of our own choice."]}, "run_times": {"this_property": ["r²SCAN single point with electric field gradients (8 atoms, 5,488 k-points): 1.7 min on 4 vCPUs (Intel Xeon).", "r²SCAN single point with electric field gradients on a coarser k-mesh as a check (8 atoms, 2,420 k-points): 22 s on 4 vCPUs (Intel Xeon).", "r²SCAN single point (8 atoms, 1,156 k-points): 27 s on 4 vCPUs (AMD EPYC).", "Together these used 9.9 vCPU-minutes."]}}